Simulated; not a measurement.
{"formula": "Sr2Ga3Si2", "space_group": "C2/m", "property": "optical response and colour of a metal", "method": {"name": "r²SCAN", "program": "dft", "known_error": "In our tests on 21 metals, its reflectance near 633 nm missed the measured one by 4 percentage points in the median, but by 19 to 28 in copper, TiN and AuAl₂, and in an earlier test by 38 in VN."}, "notes": ["The spectrum is that of independent particles, without local fields or spin–orbit coupling. The free electrons' damping isn't calculated, but taken as 0.1 eV. The transitions between bands are smeared by 0.1 eV, and their lifetimes, which would smooth peaks and dips, are left out.", "A reflectance is a flat surface's at normal incidence, and the colour is that of its mirror reflection in daylight. They and ε are means over polarisations. The film is free-standing and has that mean ε, and the sunlight is AM1.5G. The sphere is far smaller than the wavelength, and a value for a range is a mean over photon energy.", "The lowest plasmon is taken as the first energy at which ε₁ rises through zero with an ε₂ under 2, or under 5 if that zero is sharp. The strongest peak of energy loss can lie far higher. Over 8 eV ε₁ often grazes zero, so the plasmon can be many eV wide, and another zero could have counted. Its energy hasn't been tested against measurement."], "structure": {"cell": {"a": 12.076, "b": 4.096, "c": 6.705, "beta": 99.31}, "sites": [["Sr", "4i", 0.3356, 0, 0.2709], ["Ga", "2a", 0, 0, 0], ["Ga", "4i", 0.3739, 0, 0.7984], ["Si", "4i", 0.0605, 0, 0.3774]], "relaxed_in": "r²SCAN", "starting_structure": "a calculated one from the Alexandria database"}, "values": {"unscreened_plasma_energy_of_free_electrons_eV": 3.82, "least_unscreened_plasma_energy_over_polarisations_eV": 2.98, "polarisation_of_plasmon_and_onset": "in the direction in which the crystal conducts best", "lowest_plasmon_eV": 12.82, "interband_onset_eV": null, "reflectance_percent": {"450 nm": 54, "550 nm": 50, "633 nm": 50, "650 nm": 50}, "permittivity_at_633_nm": {"ε1": 4.6, "ε2": 19}, "interband_ε2": {"0.5 eV": 31, "0.75 eV": 20, "1 eV": 20, "1.25 eV": 16, "1.5 eV": 18, "2 eV": 18, "3 eV": 17, "5 eV": 6.2}, "colour_CIELAB": {"L*": 76, "a*": 0, "b*": -4, "C*": 4}, "sunlight_absorbed_by_an_opaque_piece_percent": 48, "daylight_through_a_10_nm_film_percent": 22, "width_of_hyperbolic_range_eV": 0.0, "absorption_of_a_small_sphere_in_water_um2_per_um3": {"400 to 700 nm": 12, "700 to 1350 nm": 5.3}, "mean_interband_ε2_from_800_to_2500_nm": 20}, "ground_state": {"method": "r²SCAN", "program": "dft", "energy_above_hull_meV_per_atom": 128, "magnetic_order": "none"}, "notes_on_the_results": {"notes": ["The free electrons' plasma energy is 3.82 eV (4.4 perpendicular to the ab plane, 3.9 along b and 3.0 along a). The plasmon is given for light polarised in the direction in which the crystal conducts best. That polarisation's ε₁ first rises through zero at 1.33 eV, but with an ε₂ of 24 that is too damped to count as a plasmon. The lowest zero that is sharp, or has little loss, is the plasmon at 12.82 eV.", "Up to 8 eV, the mean ε₂ of the transitions between bands has a local peak of 21 at 2.5 eV. For light polarised in the direction in which the crystal conducts best, the ε₂ of the transitions between bands is already over 1 at 0.3 eV, the lowest energy that is looked at, so no onset is given. A clear window, in which it stays under 1 just above the plasmon, is looked for only where the plasmon lies under 5 eV.", "At 633 nm, by axis, ε is −3.6 + 24i nearly perpendicular to the ab plane, 8.3 + 20i along b and 9.2 + 12i at 8° from a. Depending on the polarisation, the reflectance runs from 40 to 59%, a contrast of 19 points.", "The absorption of a small sphere of it in water has no strong, clear peak between 0.5 and 5 eV, but rises to 83 μm² per μm³ by 5 eV. The sphere's plasmon needs ε₁ near −3.5 and a small ε₂.", "From 1.79 eV to 3.77 eV, ε₁ is negative for one polarisation and positive for another, and that is the widest of several such stretches. But to count as hyperbolic it has to be larger in size than ε₂ in both, and no such range is 0.05 eV wide. Within that stretch it comes nearest at 2.80 eV, where ε is −7.2 + 14i nearly perpendicular to the ab plane and 6.8 + 14i at 9° from a."]}, "run_times": {"this_property": ["r²SCAN single point with independent-particle optics (7 atoms, 432 k-points, 92 bands, k·p interpolation between the k-points): 3.9 min on 4 vCPUs (Intel Xeon)."]}}